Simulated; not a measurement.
{"property": "formation energy and charge levels of a defect in a 2D semiconductor or insulator", "host": "monolayer SnS₂ (1T)", "formula": "SnS2", "defect": "Ge on a site of Sn beside a vacancy on a site of S", "symbol": "Ge_Sn–v_S", "series": ["Atoms on a site of Sn, beside a vacancy on a site of S, in monolayer SnS₂, with what is put in changing", "Monolayers with Ge on the site of a cation beside a vacancy on the site of an anion, with the host changing"], "method": "Plane-wave PAW DFT in our DFT code, on a free-standing monolayer that repeats only in its plane, with no symmetry and no vibrations. r²SCAN+rVV10 made 72 rough relaxations in a cell of 36 sites at one k-point, from different sites, remade bonds, random moves and net spins, and from the lowest neutral shapes among 120 relaxations in the learned potential PET-MAD and in another. r²SCAN+rVV10 relaxed the lowest few at each charge in the main cell of 108 sites at Γ, and HSE06, which has no dispersion here, relaxed the lowest few of those, and each charge's shape at the next. r²SCAN+rVV10 also tried HSE06's lowest. rev-vdW-DF2 relaxed only r²SCAN+rVV10's lowest, or failing that HSE06's. Each of these three functionals has its own lattice, which is held. Forces were brought under 0.025 eV/Å. The charges from −2 to +2 were tried. The screened hybrid is a single point on HSE06's structure. It is r²SCAN with a share of exact exchange that follows the sheet's calculated screening, from 13% at short range to 100% at long range. Spin–orbit coupling is only in the values that name it, which are single points with any moment along the normal. Each listed charge's lowest state in the main cell was tested by our DFT code's search for lower electronic states. A charged cell is corrected to a lone defect by our own form of the dielectric-slab correction (after Komsa and others, Phys. Rev. X 4, 031044), with r²SCAN+rVV10's static polarisabilities and the far atoms' potentials. The large cell has 192 sites.", "lab_check_and_known_error": "This kind missed its lab check for levels, sites and ionisation energies, and passed it for the type of doping. The levels were measured by tunnelling in Mo and W dichalcogenides on substrates, while these sheets are free, and are themselves uncertain by 0.1 to 0.35 eV. With spin–orbit shifts added, HSE06's one-electron levels missed 21 measured depths by 0.30 eV on average (14% of the gap, against a mark of 10%), mostly by being shallower, and ordered 87% of clearly different pairs rightly. Its charge transition levels missed 12 by 0.29 eV (15%), the screened hybrid's by 0.27 (14%), and both ordered only 55% rightly. HSE06 had the measured type of doping in 24 of 26 cases, and the site, shape or spin in 10 of 14, some of them measured on thicker crystals, and two hosts' ionisation energies missed by 3% on average. Before doubtful measurements were set aside those were 25 of 29, 10 of 15 and, for three hosts, 6%. No formation energy was checked against a measurement. In r²SCAN+rVV10, and mostly in Mo and W dichalcogenides, a cell about twice as large moved formation energies and levels by 0.02 eV on average (under 1% of the mean energy or gap), though a shallow carrier's can move by 0.2. In that functional VASP repeated 49 formation energies to 0.02 eV on average (0.7% of their mean size), and 99 levels to under 0.01 eV (0.3% of the gap). In 59 cases from across this kind, a search with three times the starts found an HSE06 state that was over 0.1 eV lower (4% of a typical gap) at 10 of 195 charges, by up to 0.85 eV, though at none in a Mo or W dichalcogenide.", "definitions": "A defect counts as named while its guests stay near their sites and no other atom leaves its own by most of a bond. Other defects of the same atoms, such as swaps, weren't searched in full. Charge transition levels are thermodynamic, between the lowest shapes and spins found at each charge, and include the weakly screened energy of charging a sheet in vacuum. Of the band gaps, only the screened hybrid's and G₀W₀'s have that energy too, so a level just beyond another method's edge (a negative depth) can be inside a free sheet's gap. The screened hybrid's depths can be a few tenths of an eV too large, as its gap is mostly wider than G₀W₀'s and lacks spin–orbit coupling. A substrate or a dielectric would narrow the gap, and make donors and acceptors shallower. A carrier spreads over the cell if its mean weight on the outer half of the atoms is over 60% of that on all. A charge that is only such a carrier isn't counted, and a method that doesn't hold a charge has no value for its levels. A defect that is positive at mid-gap acts as a donor, and one that is negative as an acceptor, while a neutral one may still be a deep trap. There two charges are given where a level lies within 0.1 eV, and a neutral defect's spread carrier counts as given up. The screening length is 2π times the in-plane polarisability. One-electron levels are Kohn–Sham eigenvalues above that method's valence band, aligned by the far atoms with no charge correction. They're among the ten bands on either side of the last filled one, less those that spread over the cell. Without spin or spin–orbit coupling each holds two electrons. HSE06's solid reservoirs have r²SCAN+rVV10's cells, which are scaled to its own minimum unless they hold layers, chains or molecules. In a limit that is rich in one of the host's elements, the monolayer sets the other's, and no further compound is considered. A method in which the monolayer is unstable against its elements has no such limits. Heights count from the bent sheet, and nearest atoms are in Å from the defect's middle, with z along the normal. Moments are Hirshfeld's. A small v is a vacancy.", "notes": ["Ge_Sn–v_S(-1) is counted, in r²SCAN+rVV10 and the runs that start from it, with another shape. There: One Ge lies 0.20 Å along the normal and 0.22 Å sideways from a site of Sn, with 5 S at 2.34, 2.37, 2.51, 2.61 and 2.67 Å. A site of S is empty, and around it Sn–Sn is 3.67 Å, against 3.66 Å in the perfect sheet. The two sites are 2.57 Å apart. The sheet bends by 0.2 Å across the cell.", "Ge_Sn–v_S(-2) is counted, in r²SCAN+rVV10 and the runs that start from it, with another shape. There: One Ge lies 0.18 Å sideways from a site of Sn, with 3 S at 2.45, 2.50 and 2.61 Å. From it, that site's other neighbours are 2 S at 2.81 and 2.89 Å. A site of S is empty, and around it Sn–Sn is 3.70 Å, against 3.66 Å in the perfect sheet. The two sites are 2.57 Å apart. The sheet bends by 0.2 Å across the cell.", "In the screened hybrid the charge -2 is stable over less than 0.15 eV, which is within the method's error."], "host_values": {"lattice_constants_Å": {"HSE06": [3.66], "r²SCAN+rVV10": [3.655], "rev-vdW-DF2": [3.683]}, "bonds_in_HSE06_Å": {"Sn–S": [2.56]}, "band_gap_eV": {"HSE06": 2.52, "screened hybrid": 3.58, "r²SCAN+rVV10": 1.95, "rev-vdW-DF2": 1.48, "r²SCAN+rVV10 with spin–orbit coupling": 1.96, "G₀W₀ from r²SCAN, on HSE06's structure": 3.38}, "valence_band_from_the_vacuum_eV": {"HSE06": -7.44, "screened hybrid": -8.03, "r²SCAN+rVV10": -7.11, "rev-vdW-DF2": -6.95, "r²SCAN+rVV10 with spin–orbit coupling": -7.11}, "static_screening_length_in_r²SCAN+rVV10_Å": 46.2, "carriers_trapped_by_the_perfect_sheet": {"about": "In the same cells and methods, the sheet with no defect was searched for a pair of holes or of electrons that traps itself, from joined atoms and broken bonds, and in HSE06 for a single carrier, from a few distortions. A positive depth means that they are lower trapped than in the band, and a negative one that the state is metastable. No barrier to trapping was calculated, and none of this was checked against a measurement.", "states": [{"carriers": "two holes", "structure_in_HSE06": "Of the host's atoms, these have drawn together: S–S from 3.66 to 2.11 Å. Of the host's atoms, these have drawn apart: S–Sn from 2.56 to 3.73 Å and S–Sn from 2.56 to 3.74 Å. The sheet bends by 0.2 Å across the cell.", "transition": "(+2/0)", "above_the_valence_band_eV": {"HSE06": 0.08, "screened hybrid": 0.51, "r²SCAN+rVV10": -0.37}}]}, "formation_energy_eV_per_formula_unit": {"HSE06": -1.36, "r²SCAN+rVV10": -1.38, "rev-vdW-DF2": -1.11}}, "formation_energy_when_neutral_eV": {"from diamond-structure Ge, α-Sn and α-S": {"HSE06": 2.28, "r²SCAN+rVV10": 2.62, "rev-vdW-DF2": 1.95, "r²SCAN+rVV10 in the large cell": 2.65}, "on the two limits": "They are lower bounds, since a guest's own compounds with the host's elements may form first, which can raise them by several eV.", "Sn-rich, with Ge from diamond-structure Ge": {"HSE06": 1.6, "r²SCAN+rVV10": 1.93, "rev-vdW-DF2": 1.39}, "S-rich, with Ge from diamond-structure Ge": {"HSE06": 0.92, "r²SCAN+rVV10": 1.24, "rev-vdW-DF2": 0.84}}, "energy_to_part_it_into_its_two_neutral_defects_eV": {"HSE06": 0.42, "r²SCAN+rVV10": 0.38, "rev-vdW-DF2": 0.34}, "charge_with_the_Fermi_level_at_mid_gap": {"HSE06": "+1 or 0", "screened hybrid": "+1 or 0", "r²SCAN+rVV10": "+1 or 0", "rev-vdW-DF2": "+1 or 0"}, "charges_stable_within_the_gap": {"HSE06": [2, 1, 0], "screened hybrid": [2, 1, 0, -1, -2]}, "charge_transition_levels": [{"transition": "(+2/+1)", "from_the_vacuum_eV": {"HSE06": -6.4, "screened hybrid": -6.52, "r²SCAN+rVV10": -6.51, "rev-vdW-DF2": -6.64, "r²SCAN+rVV10 with spin–orbit coupling": -6.51, "r²SCAN+rVV10 in the large cell": -6.53}, "above_the_valence_band_eV": {"HSE06": 1.04, "screened hybrid": 1.5, "r²SCAN+rVV10": 0.6, "rev-vdW-DF2": 0.31, "r²SCAN+rVV10 with spin–orbit coupling": 0.6, "r²SCAN+rVV10 in the large cell": 0.59}, "below_the_conduction_band_eV": {"HSE06": 1.48, "screened hybrid": 2.08, "r²SCAN+rVV10": 1.35, "rev-vdW-DF2": 1.18, "r²SCAN+rVV10 with spin–orbit coupling": 1.36, "r²SCAN+rVV10 in the large cell": 1.37}}, {"transition": "(+1/0)", "from_the_vacuum_eV": {"HSE06": -6.11, "screened hybrid": -6.13, "r²SCAN+rVV10": -6.09, "rev-vdW-DF2": -6.27, "r²SCAN+rVV10 with spin–orbit coupling": -6.09, "r²SCAN+rVV10 in the large cell": -6.08}, "above_the_valence_band_eV": {"HSE06": 1.33, "screened hybrid": 1.89, "r²SCAN+rVV10": 1.03, "rev-vdW-DF2": 0.67, "r²SCAN+rVV10 with spin–orbit coupling": 1.02, "r²SCAN+rVV10 in the large cell": 1.04}, "below_the_conduction_band_eV": {"HSE06": 1.19, "screened hybrid": 1.69, "r²SCAN+rVV10": 0.93, "rev-vdW-DF2": 0.81, "r²SCAN+rVV10 with spin–orbit coupling": 0.93, "r²SCAN+rVV10 in the large cell": 0.92}}, {"transition": "(0/-1)", "caution": "Some of these results are doubtful; see the notes after them.", "from_the_vacuum_eV": {"HSE06": -4.83, "screened hybrid": -4.91, "r²SCAN+rVV10": -4.93, "r²SCAN+rVV10 with spin–orbit coupling": -4.92, "r²SCAN+rVV10 in the large cell": -4.92}, "above_the_valence_band_eV": {"HSE06": 2.61, "screened hybrid": 3.12, "r²SCAN+rVV10": 2.18, "r²SCAN+rVV10 with spin–orbit coupling": 2.19, "r²SCAN+rVV10 in the large cell": 2.19}, "below_the_conduction_band_eV": {"HSE06": -0.08, "screened hybrid": 0.47, "r²SCAN+rVV10": -0.23, "r²SCAN+rVV10 with spin–orbit coupling": -0.23, "r²SCAN+rVV10 in the large cell": -0.24}, "notes_on_the_results": {"caution": ["At the charge -1, r²SCAN+rVV10 has another shape or spin than HSE06, and rev-vdW-DF2 starts from that."]}}, {"transition": "(-1/-2)", "from_the_vacuum_eV": {"HSE06": -4.55, "screened hybrid": -4.55, "r²SCAN+rVV10": -4.51, "r²SCAN+rVV10 with spin–orbit coupling": -4.51, "r²SCAN+rVV10 in the large cell": -4.51}, "above_the_valence_band_eV": {"HSE06": 2.89, "screened hybrid": 3.47, "r²SCAN+rVV10": 2.6, "r²SCAN+rVV10 with spin–orbit coupling": 2.6, "r²SCAN+rVV10 in the large cell": 2.6}, "below_the_conduction_band_eV": {"HSE06": -0.37, "screened hybrid": 0.11, "r²SCAN+rVV10": -0.65, "r²SCAN+rVV10 with spin–orbit coupling": -0.65, "r²SCAN+rVV10 in the large cell": -0.65}, "notes_on_the_results": {"caution": ["At the charge -1, r²SCAN+rVV10 has another shape or spin than HSE06, and rev-vdW-DF2 starts from that. At the charge -2, r²SCAN+rVV10 has another shape or spin than HSE06, and rev-vdW-DF2 starts from that."]}}], "agreement_of_the_methods": "HSE06, r²SCAN+rVV10 and rev-vdW-DF2 agree on the sign of the formation energy from the elements, and span 0.67 eV, or 26% of the largest. HSE06, screened hybrid, r²SCAN+rVV10 and rev-vdW-DF2 agree on its charge at mid-gap, though a level lies close to there. From the vacuum, the 4 functionals' (+2/+1) levels span 0.24 eV, or 10% of HSE06's gap. From the vacuum, the 4 functionals' (+1/0) levels span 0.18 eV, or 7% of HSE06's gap. From the vacuum, the 3 functionals' (0/-1) levels span 0.10 eV, or 4% of HSE06's gap. From the vacuum, the 3 functionals' (-1/-2) levels span 0.04 eV, or 2% of HSE06's gap.", "states": [{"charge": 2, "method": "HSE06", "net_spin_μB": 0, "structure": "One Ge lies 0.18 Å along the normal and 0.32 Å sideways from a site of Sn, with 5 S at 2.24, 2.37 (×2) and 2.41 (×2) Å. A site of S is empty, and around it Sn–Sn is 4.04 Å, against 3.66 Å in the perfect sheet. The two sites are 2.56 Å apart.", "Bader_charges_e": ["Ge +1.47"], "one_electron_levels_in_the_gap_eV": {"HSE06": ["2.33: empty, 66% on S, 31% on Sn"], "r²SCAN+rVV10 with spin–orbit coupling": ["1.72 (×2): empty", "1.84 (×2): empty"]}, "charge_correction_eV": 2.37, "nearest_atoms": ["Ge 0.00 -1.22 -0.23", "S 0.00 -3.01 -1.58", "S 1.66 -1.88 1.31", "S -1.65 -1.88 1.33", "S -1.65 0.13 -1.36", "S 1.64 0.13 -1.37", "Sn -2.02 2.38 -0.26", "Sn 2.02 2.38 -0.27", "Sn 1.85 -4.11 -0.05", "Sn -1.85 -4.11 -0.04", "S -3.57 1.25 1.37", "S 3.57 1.25 1.35", "S 0.00 3.27 -1.48", "S -1.81 4.30 1.35", "S 1.82 4.29 1.34", "Sn 3.64 -0.91 -0.02", "Sn -3.64 -0.91 0.01"]}, {"charge": 1, "method": "HSE06", "net_spin_μB": 1, "structure": "One Ge lies 0.08 Å along the normal and 0.22 Å sideways from a site of Sn, with 5 S at 2.31, 2.45 (×2) and 2.63 (×2) Å. A site of S is empty, and around it Sn–Sn is 4.10 Å, against 3.66 Å in the perfect sheet. The two sites are 2.57 Å apart. The sheet bends by 0.2 Å across the cell.", "largest_moments_μB": ["Ge 0.29", "S 0.15", "S 0.15", "S 0.14", "S 0.14"], "Bader_charges_e": ["Ge +1.14"], "one_electron_levels_in_the_gap_eV": {"HSE06": ["1.23: up, filled, 67% on S, 27% on Ge, 6% on Sn", "2.28: down, empty, 65% on S, 18% on Ge, 17% on Sn"], "r²SCAN+rVV10 with spin–orbit coupling": ["1.12: filled", "1.72: empty"]}, "charge_correction_eV": 0.6, "nearest_atoms": ["Ge 0.00 -1.17 0.06", "S 0.00 -2.98 -1.37", "S -1.81 -2.00 1.48", "S 1.81 -2.00 1.48", "S 1.77 0.09 -1.42", "S -1.77 0.09 -1.42", "Sn -2.05 2.29 -0.38", "Sn 2.05 2.29 -0.38", "Sn 1.85 -4.13 0.07", "Sn -1.85 -4.13 0.07", "S -1.81 4.21 1.25", "S 1.81 4.21 1.25", "S 3.60 1.24 1.34", "S -3.60 1.24 1.34", "Sn 3.63 -0.95 0.01", "Sn -3.63 -0.95 0.01", "S 0.00 3.21 -1.57"], "next_states_found": [{"higher_by_eV": {"HSE06": 0.05}, "net_spin_μB": 1, "structure": "One Ge lies 0.25 Å along the normal and 0.34 Å sideways from a site of Sn, with 5 S at 2.25, 2.30, 2.35, 2.41 and 2.48 Å. A site of S is empty, and around it Sn–Sn is 3.86 Å, against 3.66 Å in the perfect sheet. The two sites are 2.57 Å apart. The sheet bends by 0.2 Å across the cell."}]}, {"charge": 0, "method": "HSE06", "net_spin_μB": 0, "structure": "One Ge lies 0.39 Å along the normal from a site of Sn, with 3 S at 2.42 and 2.55 (×2) Å. From it, that site's other neighbours are 2 S at 2.90 Å. A site of S is empty, and around it Sn–Sn is 4.14 Å, against 3.66 Å in the perfect sheet. The two sites are 2.56 Å apart. The sheet bends by 0.3 Å across the cell.", "Bader_charges_e": ["Ge +0.91"], "one_electron_levels_in_the_gap_eV": {"HSE06": ["0.99: filled, 69% on S, 26% on Ge, 6% on Sn"], "r²SCAN+rVV10 with spin–orbit coupling": ["0.13 (×2): filled", "0.95 (×2): filled"]}, "nearest_atoms": ["Ge 0.00 -1.07 0.38", "S 0.00 -2.95 -1.15", "S 1.97 -2.13 1.61", "S -1.97 -2.13 1.61", "S -1.91 -0.01 -1.54", "S 1.91 -0.02 -1.54", "Sn 2.07 2.15 -0.49", "Sn -2.07 2.15 -0.49", "S -1.81 4.08 1.16", "S 1.81 4.08 1.16", "Sn 1.83 -4.17 0.16", "Sn -1.83 -4.17 0.16", "S 3.61 1.16 1.31", "S -3.61 1.16 1.31", "Sn 3.62 -1.05 0.00", "Sn -3.62 -1.05 0.00", "S 0.00 3.09 -1.66"], "next_states_found": [{"higher_by_eV": {"HSE06": 0.06}, "net_spin_μB": 0, "structure": "One Ge lies 0.31 Å along the normal and 0.35 Å sideways from a site of Sn, with 5 S at 2.25 (×2), 2.36, 2.44 and 2.51 Å. A site of S is empty, and around it Sn–Sn is 3.73 Å, against 3.66 Å in the perfect sheet. The two sites are 2.57 Å apart. The sheet bends by 0.3 Å across the cell."}, {"higher_by_eV": {"HSE06": 0.07}, "net_spin_μB": 0, "structure": "One Ge lies 0.78 Å along the normal and 0.45 Å sideways from a site of Sn, with 4 S at 2.19, 2.24 and 2.27 (×2) Å. From it, that site's other neighbours are 1 S at 3.46 Å. A site of S is empty, and around it Sn–Sn is 3.67 Å, against 3.66 Å in the perfect sheet. The two sites are 2.57 Å apart. Of the host's atoms, these have drawn apart: S–Sn from 2.56 to 3.10 Å."}]}, {"charge": -1, "method": "HSE06", "net_spin_μB": 1, "structure": "One Ge lies 0.82 Å along the normal and 0.41 Å sideways from a site of Sn, with 4 S at 2.21, 2.24 (×2) and 2.29 Å. From it, that site's other neighbours are 1 S at 3.48 Å. A site of S is empty, and around it Sn–Sn is 3.37 Å, against 3.66 Å in the perfect sheet. The two sites are 2.56 Å apart. Of the host's atoms, these have drawn apart: S–Sn from 2.56 to 3.09 Å. The sheet bends by 0.2 Å across the cell.", "largest_moments_μB": ["Sn 0.29", "S 0.15", "S 0.14", "S 0.12", "S 0.10"], "Bader_charges_e": ["Ge +1.47"], "one_electron_levels_in_the_gap_eV": {"HSE06": ["0.12: up, filled, 92% on S, 8% on Sn", "0.24: up, filled, 93% on S, 6% on Sn", "1.00: up, filled, 68% on S, 32% on Sn", "1.65: up, filled, 63% on S, 37% on Sn", "0.18: down, filled, 92% on S, 8% on Sn", "0.24: down, filled, 93% on S, 6% on Sn", "1.11: down, filled, 67% on S, 33% on Sn"], "r²SCAN+rVV10 with spin–orbit coupling": ["0.12: filled", "0.17 (×2): filled", "1.06 (×2): filled", "1.45: filled"]}, "charge_correction_eV": 0.58, "nearest_atoms": ["Ge -0.17 -1.17 -0.89", "S -1.32 -1.77 1.00", "S 1.73 -0.07 -1.30", "S -1.77 -0.05 -1.92", "S 0.22 -3.23 -1.69", "Sn -1.47 2.20 0.19", "Sn 1.89 2.34 0.00", "S 2.05 -2.16 1.60", "Sn -1.65 -4.14 -0.15", "Sn -3.49 -0.89 -0.22", "Sn 3.73 -1.02 0.24", "S 3.78 1.14 1.55", "Sn 2.06 -4.10 0.13", "S 1.99 4.48 1.53", "S -1.63 4.50 1.54", "S -3.64 1.00 1.43", "S 0.24 3.52 -1.58", "S -3.50 -3.10 -1.56"], "next_states_found": [{"higher_by_eV": {"HSE06": 0.04}, "net_spin_μB": 1, "structure": "One Ge lies 0.19 Å along the normal and 0.26 Å sideways from a site of Sn, with 5 S at 2.33, 2.36, 2.48 and 2.67 (×2) Å. A site of S is empty, and around it Sn–Sn is 3.74 Å, against 3.66 Å in the perfect sheet. The two sites are 2.57 Å apart. The sheet bends by 0.2 Å across the cell."}]}, {"charge": -2, "method": "HSE06", "net_spin_μB": 0, "structure": "One Ge lies 0.85 Å along the normal and 0.39 Å sideways from a site of Sn, with 4 S at 2.21 (×2), 2.25 and 2.30 Å. From it, that site's other neighbours are 1 S at 3.52 Å. A site of S is empty, and around it Sn–Sn is 3.23 Å, against 3.66 Å in the perfect sheet. The two sites are 2.56 Å apart. Of the host's atoms, these have drawn apart: S–Sn from 2.56 to 3.12 Å. The sheet bends by 0.3 Å across the cell.", "Bader_charges_e": ["Ge +1.47"], "one_electron_levels_in_the_gap_eV": {"HSE06": ["0.17: filled, 92% on S, 8% on Sn", "0.28: filled, 93% on S, 6% on Sn", "0.34: filled, 92% on S, 8% on Sn", "1.10: filled, 69% on S, 30% on Sn", "1.54: filled, 63% on S, 36% on Sn"], "r²SCAN+rVV10 with spin–orbit coupling": ["0.15 (×2): filled", "0.25 (×2): filled", "0.31 (×2): filled", "1.13 (×2): filled", "1.38 (×2): filled"]}, "charge_correction_eV": 2.35, "nearest_atoms": ["Ge -0.15 -1.18 -0.91", "S -1.34 -1.76 0.97", "Sn 1.73 2.28 0.46", "S 1.73 -0.08 -1.26", "S -1.76 -0.13 -2.02", "S 0.21 -3.26 -1.69", "Sn -1.47 2.24 -0.01", "S 2.04 -2.19 1.65", "Sn -1.66 -4.13 -0.16", "Sn -3.49 -0.88 -0.29", "Sn 3.70 -0.99 0.30", "Sn 2.04 -4.10 0.14", "S -1.67 4.47 1.50", "S 3.93 1.01 1.77", "S 0.27 3.57 -1.52", "S -3.69 0.98 1.36", "S -3.51 -3.11 -1.59", "S 1.95 4.69 1.71"], "next_states_found": [{"higher_by_eV": {"HSE06": 0.04}, "net_spin_μB": 0, "structure": "One Ge lies 0.22 Å sideways from a site of Sn, with 3 S at 2.45, 2.49 and 2.61 Å. From it, that site's other neighbours are 2 S at 2.87 and 2.94 Å. A site of S is empty, and around it Sn–Sn is 3.78 Å, against 3.66 Å in the perfect sheet. The two sites are 2.56 Å apart. The sheet bends by 0.2 Å across the cell."}]}], "lowest_neutral_shapes_of_the_search": [{"method": "r²SCAN+rVV10, roughly, in the small cell", "above_the_lowest_eV": 0.0, "net_spin_μB": 0, "structure": "One Ge lies 0.41 Å along the normal from a site of Sn, with 3 S at 2.45, 2.55 and 2.57 Å. From it, that site's other neighbours are 2 S at 2.86 Å. A site of S is empty, and around it Sn–Sn is 4.08 Å, against 3.66 Å in the perfect sheet. The two sites are 2.57 Å apart. The sheet bends by 0.2 Å across the cell."}, {"method": "r²SCAN+rVV10, roughly, in the small cell", "above_the_lowest_eV": 0.11, "net_spin_μB": 0, "structure": "One Ge lies 0.33 Å along the normal and 0.33 Å sideways from a site of Sn, with 5 S at 2.26, 2.29, 2.42 and 2.45 (×2) Å. A site of S is empty, and around it Sn–Sn is 3.64 Å, against 3.66 Å in the perfect sheet. The two sites are 2.57 Å apart. The sheet bends by 0.2 Å across the cell."}, {"method": "r²SCAN+rVV10, roughly, in the small cell", "above_the_lowest_eV": 0.11, "net_spin_μB": 0, "structure": "One Ge lies 0.79 Å along the normal and 0.43 Å sideways from a site of Sn, with 4 S at 2.20, 2.24, 2.26 and 2.30 Å. From it, that site's other neighbours are 1 S at 3.46 Å. A site of S is empty, and around it Sn–Sn is 3.58 Å, against 3.66 Å in the perfect sheet. The two sites are 2.58 Å apart. Of the host's atoms, these have drawn apart: S–Sn from 2.57 to 3.06 Å. The sheet bends by 0.1 Å across the cell."}], "run_times": ["r²SCAN+rVV10 single point in our DFT code (36 atoms): 12 s on 4 vCPUs (AMD EPYC).", "r²SCAN+rVV10 rough relaxations of the search, up to eight in turn, in our DFT code, 13 runs (35 atoms): 26 to 1,142 s each on 4 vCPUs (AMD EPYC, Intel Xeon).", "relaxations with a learned potential, and not DFT (35 atoms): 12 s on one shared H100.", "relaxations with the learned potential PET-MAD, and not DFT (35 atoms): 100 s on 16 vCPUs (AMD EPYC).", "r²SCAN+rVV10 single point in our DFT code, 7 runs (107 to 108 atoms): 27 to 106 s each on 16 vCPUs (AMD EPYC, Intel Xeon).", "r²SCAN+rVV10 relaxation in our DFT code, 13 runs (107 atoms): 56 to 294 s each on 16 vCPUs (AMD EPYC, Intel Xeon).", "HSE06 single point in our DFT code (108 atoms): 14 s on one H100.", "HSE06 relaxation in our DFT code, 17 runs (107 atoms): 11 to 26 s each on one H100.", "HSE06 search for a lower electronic state in our DFT code, 9 runs (107 atoms): 25 to 34 s each on one H100.", "r²SCAN+rVV10 search for a lower electronic state in our DFT code, 9 runs (107 atoms): 117 to 338 s each on 16 vCPUs (AMD EPYC, Intel Xeon).", "screened hybrid single point in our DFT code (108 atoms): 26 s on one H200.", "screened hybrid single point with a search for a lower electronic state in our DFT code, 5 runs (107 atoms): 35 to 73 s each on one H100.", "rev-vdW-DF2 single point in our DFT code (108 atoms): 23 s on 16 vCPUs (AMD EPYC).", "rev-vdW-DF2 relaxation with a search for a lower electronic state in our DFT code, 5 runs (107 atoms): 95 to 241 s each on 16 vCPUs (AMD EPYC, Intel Xeon).", "r²SCAN+rVV10 spin–orbit single point in our DFT code (108 atoms): 13 s on one H200.", "r²SCAN+rVV10 spin–orbit single point with a search for a lower electronic state in our DFT code, 5 runs (107 atoms): 11 to 24 s each on one H100.", "r²SCAN+rVV10 single point in our DFT code (192 atoms): 11 s on one H200.", "r²SCAN+rVV10 relaxation in our DFT code, 5 runs (191 atoms): 16 to 35 s each on one H100."]}